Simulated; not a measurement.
{"formula": "Cs2Li3I5", "space_group": "C2/m", "property": "dielectric response", "method": {"name": "r²SCAN perturbation theory for the field, and r²SCAN+rVV10 finite displacements for the vibrations, at 0 K", "program": "dft", "known_error": "In our tests against measurements, in r²SCAN, electronic permittivities of main-group and closed-shell compounds were typically 4% too high (65 crystals), and static ones under 20 were 4% off (85, mostly measured at room temperature)."}, "notes": ["The indices and the reflectance, at normal incidence, hold well below the gap and above the vibrations, and the polarisability is by Clausius and Mossotti's relation. A single permittivity is a mean over directions, and the single index and the reflectance follow from the mean electronic permittivity. The principal indices are listed lowest first, and the birefringence is their spread.", "Tensors have x along a and y in the plane of a and b, and a Born tensor is that of the atom at its site's listed position, with a row for each direction of the field. An element's sites are numbered in the structure's order.", "The listed frequencies are harmonic, at Γ and transverse, with each degenerate set given once. Stability away from Γ wasn't calculated.", "The values leave out spin–orbit coupling.", "The remaining notes are on the crystal's structure and ground state.", "The gap of a halide in r²SCAN+rVV10 is typically 25 to 35% too narrow, by our tests.", "With spin–orbit coupling a gap in r²SCAN+rVV10 is usually too narrow, so it needn't be nearer the real one than the gap without."], "structure": {"cell": {"a": 16.652, "b": 4.653, "c": 10.834, "beta": 115.58}, "sites": [["Cs", "4i", 0.1841, 0, 0.7256], ["Li", "2a", 0, 0, 0], ["Li", "4i", 0.4489, 0, 0.7071], ["I", "2d", 0, 0.5, 0.5], ["I", "4i", 0.1418, 0, 0.3079], ["I", "4i", 0.3972, 0, 0.0588]], "relaxed_in": "r²SCAN+rVV10", "starting_structure": "a calculated one from the Materials Project"}, "values": {"static_permittivity": 8.66, "electronic_permittivity": 3.16, "ionic_permittivity": 5.5, "refractive_index": 1.78, "principal_refractive_indices": [1.773, 1.775, 1.788], "birefringence": 0.015, "reflectance_below_the_gap": 0.078, "electronic_polarisability_Å3_per_formula_unit": 37.9, "static_permittivity_tensor": [[6.69, 0, 0.07], [0, 9.27, 0], [0.07, 0, 10.0]], "electronic_permittivity_tensor": [[3.16, 0, -0.02], [0, 3.14, 0], [-0.02, 0, 3.19]], "born_charges_e": [{"site": "Cs", "mean": 1.28, "tensor": [[1.41, 0, 0.06], [0, 1.16, 0], [0.08, 0, 1.28]]}, {"site": "Li1", "mean": 1.24, "tensor": [[1.1, 0, 0], [0, 1.39, 0], [-0.03, 0, 1.24]]}, {"site": "Li2", "mean": 1.02, "tensor": [[0.96, 0, -0.08], [0, 1.07, 0], [-0.1, 0, 1.03]]}, {"site": "I1", "mean": -1.14, "tensor": [[-1.18, 0, 0.16], [0, -0.88, 0], [0.19, 0, -1.36]]}, {"site": "I2", "mean": -1.15, "tensor": [[-1.1, 0, -0.05], [0, -1.33, 0], [-0.05, 0, -1.03]]}, {"site": "I3", "mean": -1.19, "tensor": [[-1.22, 0, -0.02], [0, -1.15, 0], [-0.01, 0, -1.21]]}], "infrared_active_frequencies_cm-1": [32, 39, 48, 52, 57, 66, 69, 82, 88, 107, 127, 168, 281, 282, 312], "permittivity_that_each_adds": [0.88, 0.27, 0.68, 0.19, 0.46, 0.24, 0.07, 0.24, 0.06, 1.17, 0.39, 0.42, 0.18, 0.13, 0.15], "other_optical_frequencies_cm-1": [29, 35, 42, 46, 58, 59, 60, 75, 83, 284, 301, 309], "highest_polar_longitudinal_frequency_cm-1": 334}, "ground_state": {"method": "r²SCAN+rVV10", "program": "dft", "energy_above_hull_meV_per_atom": 0, "magnetic_order": "none"}, "notes_on_the_results": {"notes": ["Of the 5.50 that the ions add to the mean permittivity, 1.17 comes from the vibration at 107 cm⁻¹ (kinetic energy 97% Li), 0.88 from that at 32 cm⁻¹ (75% I and 25% Cs) and 0.68 from that at 48 cm⁻¹ (92% I). The polar vibrations' mean frequency, weighted by what each adds and taken over inverse squares, is 55 cm⁻¹.", "The lowest optical vibration's kinetic energy is 80% I and 19% Cs, and the highest one's 97% Li.", "The structure's symmetry forbids piezoelectricity."]}, "run_times": {"this_property": ["r²SCAN+rVV10 finite-difference Γ-point phonons with their ground state (10 atoms, 30 k-points): 76 s on 16 vCPUs (AMD EPYC).", "r²SCAN DFPT permittivity and Born charges with their ground state (10 atoms, 30 k-points, further k-points of its own for the field's response): 32 s on 16 vCPUs (AMD EPYC).", "Together these used 29 vCPU-minutes."]}}